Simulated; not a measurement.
{"formula": "RuRhPt2", "space_group": "R3m", "property": "electric field gradients and quadrupole couplings", "method": {"name": "r²SCAN", "program": "dft", "known_error": "These runs use's own PAW data, which differ from the ground state's."}, "notes": ["The gradients are for atoms at rest. Vzz is the tensor's principal value of largest size. A coupling is the size of eQVzz/h, for the isotope's tabulated quadrupole moment Q (Stone, IAEA, INDC(NDS)-0833, 2021). A site's number counts its element's sites in the structure's order.", "Spin–orbit coupling is left out, which can move the gradients at and beside Pt. In our tests it moved some heavy elements' by next to nothing, and Bi's in Bi₂Se₃ by over half."], "caution": "Some of these results are doubtful; see the notes after them.", "structure": {"cell": {"a": 2.727, "c": 26.979}, "sites": [["Ru", "3a", 0, 0, 0], ["Rh", "3a", 0, 0, 0.2567], ["Pt", "3a", 0, 0, 0.5047], ["Pt", "3a", 0, 0, 0.7496]], "relaxed_in": "r²SCAN", "starting_structure": "a calculated one from the Alexandria database"}, "values": {"sites": {"Ru": {"Vzz_1e21_V_per_m2": 2.17, "asymmetry": 0.0, "isotope": "101Ru", "quadrupole_coupling_size_MHz": 24.1, "highest_NQR_line_MHz": 7.23}, "Rh": {"Vzz_1e21_V_per_m2": 3.12, "asymmetry": 0.0}, "Pt1": {"Vzz_1e21_V_per_m2": 1.17, "asymmetry": 0.0, "Vzz_axis": "along c"}, "Pt2": {"Vzz_1e21_V_per_m2": 5.99, "asymmetry": 0.0, "Vzz_axis": "along c"}}}, "ground_state": {"method": "r²SCAN", "program": "dft", "energy_above_hull_meV_per_atom": 25, "magnetic_order": "none"}, "notes_on_the_results": {"notes": ["By Löwdin's projections in the DFT code, Pt1's d orbitals hold 8.94 electrons, and dxy + dx²−y² − (dxz + dyz)/2 − dz² is −0.11, with z along the axis of Vzz; Pt2's d orbitals hold 8.90 electrons, and dxy + dx²−y² − (dxz + dyz)/2 − dz² is 0.00, with z along the axis of Vzz. These counts move charge from anions to cations, so they compare only between sites with like neighbours, and to about 0.03 electron. A positive imbalance makes Vzz more positive, but uneven p orbitals, which aren't counted, often outweigh it.", "The gradient at Pt1 and Pt2 is what is left of large parts that cancel.", "At Ru and Rh, a coarser mesh of k-points may change the gradient by up to a quarter, or by 0.04 × 10²¹ V/m² where it is small.", "We haven't compared a gradient at Pt1 and Pt2 with measurement, so the known error doesn't cover it."]}, "run_times": {"this_property": ["r²SCAN single point with electric field gradients (4 atoms, 21,296 k-points): 3.2 min on 4 vCPUs (Intel Xeon).", "r²SCAN single point with electric field gradients on a coarser k-mesh as a check (4 atoms, 6,912 k-points): 80 s on 4 vCPUs (Intel Xeon).", "r²SCAN single point (4 atoms, 3,456 k-points): 30 s on 4 vCPUs (AMD EPYC).", "Together these used 20 vCPU-minutes."]}}